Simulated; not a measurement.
{"formula": "AgIn4Ga5", "space_group": "C2", "property": "electric field gradients and quadrupole couplings", "method": {"name": "r²SCAN", "program": "dft", "known_error": "In our tests on 74 crystals, 83 quadrupole couplings of various elements lay typically 10% from the measured ones, and within 25% four times in five, though small ones can be far off."}, "notes": ["The gradients are for atoms at rest. Vzz is the tensor's principal value of largest size. A coupling is the size of eQVzz/h, for the isotope's tabulated quadrupole moment Q (Stone, IAEA, INDC(NDS)-0833, 2021). A site's number counts its element's sites in the structure's order.", "Spin–orbit coupling is left out, which can move the gradients at and beside In. In our tests it moved some heavy elements' by next to nothing, and Bi's in Bi₂Se₃ by over half.", "At Ag, In1 and In2, a coarser mesh of k-points may change the gradient by up to a quarter, or by 0.04 × 10²¹ V/m² where it is small."], "caution": "Some of these results are doubtful; see the notes after them.", "structure": {"cell": {"a": 11.72, "b": 5.809, "c": 8.361, "beta": 130.9}, "sites": [["Ag", "2a", 0, 0, 0], ["In", "4c", 0.0581, 0.2285, 0.3571], ["In", "4c", 0.1961, 0.7195, 0.7781], ["Ga", "2a", 0, 0.4763, 0], ["Ga", "4c", 0.1049, 0.7289, 0.3533], ["Ga", "4c", 0.2489, 0.2206, 0.8125]], "relaxed_in": "r²SCAN", "starting_structure": "a calculated one from the Alexandria database"}, "values": {"sites": {"Ag": {"Vzz_1e21_V_per_m2": -1.69, "asymmetry": 0.97}, "In1": {"Vzz_1e21_V_per_m2": -4.41, "asymmetry": 0.69, "isotope": "115In", "quadrupole_coupling_size_MHz": 82.4, "highest_NQR_line_MHz": 13.2}, "In2": {"Vzz_1e21_V_per_m2": -3.52, "asymmetry": 0.7, "isotope": "115In", "quadrupole_coupling_size_MHz": 65.6, "highest_NQR_line_MHz": 10.5}, "Ga1": {"Vzz_1e21_V_per_m2": -0.98, "asymmetry": 0.78, "Vzz_axis": "at 55° to its shortest bond (to Ga)", "isotope": "69Ga", "quadrupole_coupling_size_MHz": 4.06, "highest_NQR_line_MHz": 2.23}, "Ga2": {"Vzz_1e21_V_per_m2": -2.04, "asymmetry": 0.68, "Vzz_axis": "at 41° to its shortest bond (to Ga)", "isotope": "69Ga", "quadrupole_coupling_size_MHz": 8.45, "highest_NQR_line_MHz": 4.54}, "Ga3": {"Vzz_1e21_V_per_m2": -3.35, "asymmetry": 0.98, "isotope": "69Ga", "quadrupole_coupling_size_MHz": 13.9, "highest_NQR_line_MHz": 7.97}}}, "ground_state": {"method": "r²SCAN", "program": "dft", "energy_above_hull_meV_per_atom": 73, "magnetic_order": "none"}, "notes_on_the_results": {"notes": ["At Ga1, a coarser mesh of k-points changes the gradient by 6%.", "By Löwdin's projections, Ga1's p orbital along the axis of Vzz holds 0.68 electrons, and the two across it 0.70 each on average; Ga2's p orbital along the axis of Vzz holds 0.69 electrons, and the two across it 0.65 each on average; Ga3's p orbital along the axis of Vzz holds 0.72 electrons, and the two across it 0.68 each on average. These counts move charge from anions to cations, so they compare only between sites with like neighbours, and to about 0.03 electron. In our tests an imbalance of under 0.2 electron followed the gradient poorly.", "Where the asymmetry is near 1, Vzz's sign and axis say little.", "The remaining notes are on the crystal's structure and ground state.", "The crystal's relaxation began in space group P1 with 10 atoms in the primitive cell, and ended within 0.03 Å of the higher symmetry of space group C2."]}, "run_times": {"this_property": ["r²SCAN single point with electric field gradients, 2 runs (10 atoms): 68 s (990 k-points) and 1.9 min (2,184 k-points) on 16 vCPUs (AMD EPYC).", "r²SCAN single point (10 atoms, 486 k-points): 50 s on 16 vCPUs (AMD EPYC).", "Together these used 62 vCPU-minutes."]}}